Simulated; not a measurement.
{"formula": "MoTe2", "space_group": "R3m", "property": "point defect", "of": {"defect": "interstitial H"}, "method": {"name": "r²SCAN+rVV10 supercell at one k-point, searched from several starting structures in PBEsol, corrected for its size, and set against HSE06's band edges", "program": "VASP 6.6.1, with our DFT code for the band edges and the permittivity, and pydefect 0.10.1 for the correction", "known_error": "Hydrogen's levels were 0.07 eV from measured ones on average in eight semiconductors; formation energies were 0.5 eV off for Schottky and Frenkel pairs, nearly all in halides, and a like calculation of neutral oxygen vacancies was 0.8 eV off."}, "notes": ["Charges from +1 to −3 were calculated, in a supercell of 48 atoms whose images lie 10.8 Å apart. There, at one mean-value k-point, away from Γ, VASP relaxed 24 defect structures with PBEsol, and then, with r²SCAN+rVV10, the best at each charge that the defect held. A relaxation stops, often at its first step in the second functional, once it is predicted to gain under 4 meV more in the first or 8 meV in the second, and that gain is counted. One that runs out of steps may have up to 50 meV left. The size correction (after Kumagai and Oba) uses a static permittivity of 9 to 20 by axis.", "H₂ is taken as no richer than at 1000 K and 1 bar, and all else is at 0 K.", "Only its likeliest places were calculated, so a lower one may have been missed. Only the nearest neighbours are listed, so longer bonds may be left out.", "The remaining notes are on the crystal's structure and ground state.", "Without spin–orbit coupling, a narrow gap in r²SCAN+rVV10 of a compound of Sb, Te, Hg or Tl can be too wide as well as too narrow."], "structure": {"cell": {"a": 3.546, "c": 21.336}, "sites": [["Mo", "3a", 0, 0, 0], ["Te", "3a", 0, 0, 0.2494], ["Te", "3a", 0, 0, 0.4174]], "relaxed_in": "r²SCAN+rVV10", "starting_structure": "a calculated one from the Alexandria database"}, "values": {"host_band_gap_eV": 1.25, "stable_charges": [1, 0], "further_charges_may_be_stable": true, "transition_levels": [{"charges": "+1/0", "above_valence_band_eV": 1.21, "below_conduction_band_eV": 0.03, "kind": "shallow donor"}], "formation_energy_with_fermi_level_at_valence_band_top_eV": {"+1": 0.45, "0": 1.66, "-3": 5.82}, "formation_energy_with_fermi_level_in_mid_gap_eV": 1.07, "growth_for_these_energies": {"favours_the_defect": "most", "chemical_potentials_from_elements_at_0_K_eV": {"H": -0.71}, "in_equilibrium_with": ["H₂ gas at 1000 K and 1 bar"]}}, "ground_state": {"method": "r²SCAN+rVV10", "program": "our DFT code", "energy_above_hull_meV_per_atom": 0, "magnetic_order": "none"}, "notes_on_the_results": {"notes": ["Aligned by the mean electrostatic potential, HSE06's valence-band top lies 0.22 eV below r²SCAN+rVV10's, and its conduction-band bottom 0.12 eV above r²SCAN+rVV10's, whose gap is 0.91 eV with the supercell's settings. These values leave out spin–orbit coupling, which narrows the ground state's gap by 0.02 eV. Unless it is said below, a deep level stays put while those edges move, so its depth changes by that edge's shift.", "The level (+1/0) is shallow: no deeper state of its electron was found by a search that began in PBEsol, and a hydrogen-like model with a calculated band mass of 0.58 free-electron masses binds it by roughly 0.033 eV. No negative state was found to be stable in the gap (though the crossing (+1/−3) lies only 0.10 eV inside the conduction band).", "At a charge of +1, it has 3 Mo at 2.00 Å.", "At a charge of −3 it or the atoms near it can rearrange, but the best such structure that was found misses being stable by 0.42 eV where it comes nearest: it has 3 Mo at 1.92 to 2.12 Å.", "These further numbers aren't settled. A state at a charge of −1 isn't counted, since a carrier is too loosely held for this method to be trusted on its energy. If it is counted, then by r²SCAN+rVV10's own states, at +1, −1, −2 and −3, (+1/−1) lies 0.08 eV below the conduction-band bottom. A carrier in a wide orbital is counted from its band edge there, and moves with it from r²SCAN to HSE06. The energy of so spread an electron depends on the cell. At its one k-point, the perfect crystal's lowest empty level lies 0.10 eV above the conduction-band bottom."]}, "run_times": {"this_property": ["Our DFT code, r²SCAN single point, 2 runs (3 atoms): 6 s (196 k-points) and 7 s (578 k-points) on 4 vCPUs (AMD EPYC).", "Our DFT code, r²SCAN single point with band energies, 3 runs (3 atoms): from 7 s (196 k-points, bands at 95 k-points) to 7 s (256 k-points, bands at 4 k-points) on 4 vCPUs (AMD EPYC), summing to 21 s.", "Our DFT code, HSE06 single point with band energies (3 atoms, 256 k-points, bands at 4 k-points): 49 s on 16 vCPUs (AMD EPYC).", "Our DFT code, r²SCAN DFPT Γ-point phonons, permittivity and Born charges with their ground state (3 atoms, 338 k-points, further k-points of its own for the field's response): 42 s on 4 vCPUs (AMD EPYC).", "pydefect, finite-size charge corrections, 26 runs: 2 to 5 s each on 4 vCPUs (AMD EPYC), summing to 73 s.", "Its runs, timed or not, include those on the perfect crystal, and any on an element, but not those behind its hull of competing phases."]}}